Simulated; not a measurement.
{"title": "The residual resistivity of Ru (hcp) with Zn on sites of Ru, 3.1 for each 100 of all its sites", "composition, at.%": {"Ru": 96.9, "Zn": 3.1}, "the perfect crystal": "Ru (hcp), P6_3/mmc (194)", "series": ["The residual resistivity of Ru (hcp) with Zn on sites of Ru", "The residual resistivity of Ru (hcp) with defects, about 3 for each 100 of all the crystal's sites", "The residual resistivity of metals with Zn on sites of the host, about 3 for each 100 of all the crystal's sites"], "method": "The Kubo–Greenwood formula, summed by our own script on the levels and velocities of plane-wave PAW DFT in VASP 6.6.1, in r²SCAN, PBEsol and LDA, all on structures that PBEsol relaxed at 400 eV on 2×2×2 k-points. Each method has one self-consistent run on each cell, on 8 other inequivalent k-points, at 400 eV, with a Gaussian smearing of 0.1 eV and the PBE PAW datasets Zn and Ru. The runs have no spin, and no moments were tried. A periodic cell conducts perfectly by itself, so each one's conductivity, as a mean over directions, was summed with an added scattering rate η of 0.1 to 0.5 eV (a Lorentzian's half width), and fitted to 1/(ρ + aη) + cη. The result is the cells' mean ρ, and the extrapolation is our own. The atoms are at rest, so it leaves out phonons, as well as grain boundaries, surfaces, spin–orbit coupling and localisation beyond the cell.", "structures found by": "Three supercells of different shapes each had 192 Ru sites. In each, 6 random Ru atoms were replaced by Zn. Each cell was shaken and relaxed on the learned potential PET-MAD, and PBEsol then relaxed its atoms and its cell. The disorder is frozen in, and wasn't annealed. We didn't calculate whether the crystal would hold so much, or would hold it in this form, so a real film may instead have other defects, clusters or a second phase.", "our tests": "We compared about 680 of our results with about 3 defects for each 100 sites, in PBEsol, with the dilute limit by another method and program, which they needn't match exactly. In hosts with ample carriers, about 530 defects with no spin gave a median of 0.99 times that limit, with four fifths between 0.78 and 1.22 times, and all between 0.3 and 2.5. Another 70 weak scatterers, whose limit is under 5 µΩ·cm, gave 0.8 to 2.3 times, and 34 that were run with spin 0.2 to 1.9. In semimetals and other hosts with few carriers, 46 gave 0.1 to 3.3 times. That leaves out the cases that we call unresolved and ten whose guests lay in another place, and no larger amount was compared. The functionals share these errors, so their spread is no bound on them.", "lab check": "This method narrowly passed its lab check on crystals. r²SCAN (or PBEsol, for three with moments) was off by a factor of 1.32 on average, where our limit for passing is 1.35, against the measured residual resistivities of 21 crystals with 2 to 26% of vacancies or solutes. It gave 0.6 to 1.3 times the measured value, but 3.5 times for one nitride whose perfect crystal is unstable. It put in the right order all ten pairs that differ only in amount, and whose measured values differ by over 20%. None had interstitials or exchanged atoms, and none was of NiAl, TiN, Ru, Mo, Rh or Ir.", "results": {"r²SCAN": {"the residual resistivity, in µΩ·cm": 17.3, "the same from each cell alone, µΩ·cm": [14.5, 18.5, 19.0], "the same from η of 0.2 to 0.6 eV, µΩ·cm": 18.3, "the same for the perfect crystal, which should give zero, µΩ·cm": 0.3, "states at the Fermi level, per eV and atom": 0.8, "the perfect crystal's states there": 0.83}, "PBEsol": {"the residual resistivity, in µΩ·cm": 17.4, "the same from each cell alone, µΩ·cm": [14.6, 18.4, 19.3], "the same from η of 0.2 to 0.6 eV, µΩ·cm": 18.5, "the same for the perfect crystal, which should give zero, µΩ·cm": 0.3, "states at the Fermi level, per eV and atom": 0.83, "the perfect crystal's states there": 0.85}, "LDA": {"the residual resistivity, in µΩ·cm": 17.2, "the same from each cell alone, µΩ·cm": [14.4, 18.4, 18.9], "the same from η of 0.2 to 0.6 eV, µΩ·cm": 18.2, "the same for the perfect crystal, which should give zero, µΩ·cm": 0.3, "states at the Fermi level, per eV and atom": 0.83, "the perfect crystal's states there": 0.86}}, "the methods' range, as % of their mean": 1, "the resistivity over the number of defects for each 100 of all the sites, µΩ·cm": {"r²SCAN": 5.5, "PBEsol": 5.6, "LDA": 5.5}, "each element's rough share of the states at the Fermi level within the atoms' spheres, in r²SCAN, %": {"Ru": 99, "Zn": 1}, "the relaxed cells, in PBEsol": {"density, g/cm³": 12.5, "the perfect crystal's density, g/cm³": 12.7, "swelling over the perfect crystal with as many sites, % by volume (unsure by 0.5 points or more)": 0.0, "the largest principal strain of any cell against the perfect crystal, at equal volumes, % (unsure by up to 2 points)": 0.2, "rms move of the atoms from their sites, Å": 0.02, "shortest and typical distance from an atom of the first element to the nearest of the second, Å": {"Zn–Zn": [2.63, 3.71], "Zn–Ru": [2.63, 2.65], "Ru–Ru": [2.57, 2.61]}}, "the first cell": {"vectors, Å": [[5.371, -9.301, -8.49], [10.738, 0.0, 8.487], [-5.368, -9.297, 8.487]], "atoms, Å": [["Zn", 0.0, -7.75, 1.07], ["Zn", 6.71, -8.52, -1.06], ["Zn", 6.71, -10.08, -3.17], ["Zn", 5.38, -1.55, 3.18], ["Zn", 8.04, -3.09, 5.3], ["Zn", 1.35, -3.87, -1.06], ["Ru", 1.35, -14.72, 1.07], ["Ru", 2.69, -15.51, 3.17], ["Ru", 0.0, -12.4, 1.05], ["Ru", 1.34, -13.17, 3.18], ["Ru", 0.0, -12.39, 5.29], ["Ru", 1.33, -13.17, 7.42], ["Ru", -1.34, -10.08, 5.3], ["Ru", 0.0, -10.85, 7.44], ["Ru", -2.69, -7.75, 5.3], ["Ru", -1.35, -8.54, 7.43], ["Ru", 2.69, -17.05, 1.05], ["Ru", 4.02, -17.8, 3.18], ["Ru", 4.02, -14.73, 5.3], ["Ru", 5.37, -15.5, 7.42], ["Ru", 2.68, -12.38, 1.06], ["Ru", 4.03, -13.18, 3.18], ["Ru", 2.68, -12.4, 5.32], ["Ru", 4.02, -13.19, 7.42], ["Ru", 1.35, -10.09, 1.06], ["Ru", 2.69, -10.84, 3.18], ["Ru", 1.34, -10.08, 5.31], ["Ru", 2.69, -10.85, 7.42], ["Ru", 1.35, -10.07, 9.51], ["Ru", 2.71, -10.85, 11.64], ["Ru", 1.34, -8.53, 3.21], ["Ru", -0.01, -7.75, 5.3], ["Ru", 1.35, -8.52, 7.42], ["Ru", 0.0, -7.75, 9.54], ["Ru", 1.35, -8.5, 11.66], ["Ru", -1.34, -5.4, 5.31], ["Ru", 0.0, -6.2, 7.44], ["Ru", 4.03, -14.72, 1.06], ["Ru", 5.37, -15.49, 3.18], ["Ru", 2.69, -12.4, -3.2], ["Ru", 4.03, -13.16, -1.06], ["Ru", 6.71, -14.72, 5.3], ["Ru", 8.06, -15.49, 7.42], ["Ru", 5.37, -12.4, 1.07], ["Ru", 6.71, -13.17, 3.17], ["Ru", 5.37, -12.4, 5.3], ["Ru", 6.72, -13.17, 7.43], ["Ru", 5.37, -12.4, 9.53], ["Ru", 6.72, -13.17, 11.68], ["Ru", 4.01, -10.07, -3.18], ["Ru", 5.36, -10.86, -1.03], ["Ru", 4.03, -10.07, 1.06], ["Ru", 5.37, -10.85, 3.19], ["Ru", 4.03, -10.08, 5.29], ["Ru", 5.37, -10.85, 7.44], ["Ru", 4.03, -10.07, 9.54], ["Ru", 5.34, -10.85, 11.67], ["Ru", 2.68, -7.75, -3.2], ["Ru", 4.0, -8.52, -1.07], ["Ru", 2.7, -7.75, 1.07], ["Ru", 4.03, -8.53, 3.19], ["Ru", 2.69, -7.75, 5.31], ["Ru", 4.03, -8.52, 7.43], ["Ru", 2.69, -7.75, 9.55], ["Ru", 4.03, -8.52, 11.66], ["Ru", 8.06, -17.05, 5.31], ["Ru", 9.41, -17.84, 7.43], ["Ru", 1.35, -5.41, 1.08], ["Ru", 2.69, -6.19, 3.18], ["Ru", 1.34, -5.43, 5.31], ["Ru", 2.68, -6.2, 7.42], ["Ru", 6.72, -14.73, 1.06], ["Ru", 8.05, -15.51, 3.18], ["Ru", 0.0, -3.1, 1.09], ["Ru", 1.34, -3.87, 3.17], ["Ru", 5.36, -12.42, -3.19], ["Ru", 6.72, -13.17, -1.08], ["Ru", 9.39, -14.73, 9.55], ["Ru", 0.0, -15.49, 3.17], ["Ru", 8.06, -12.4, 5.3], ["Ru", 9.4, -13.17, 7.42], ["Ru", 8.06, -12.38, 9.54], ["Ru", -1.34, -13.17, 3.18], ["Ru", 6.71, -10.07, 1.09], ["Ru", 8.06, -10.85, 3.19], ["Ru", 6.71, -10.08, 5.3], ["Ru", 8.05, -10.85, 7.42], ["Ru", 6.71, -10.08, 9.56], ["Ru", 8.06, -10.85, 11.66], ["Ru", 6.71, -10.08, 13.8], ["Ru", -2.68, -10.83, 7.42], ["Ru", 5.36, -7.74, -3.22], ["Ru", 5.35, -7.75, 1.1], ["Ru", 6.71, -8.52, 3.16], ["Ru", 5.38, -7.74, 5.31], ["Ru", 6.71, -8.53, 7.41], ["Ru", 5.39, -7.75, 9.55], ["Ru", 6.71, -8.52, 11.67], ["Ru", 5.36, -7.76, 13.78], ["Ru", -4.03, -8.52, 7.43], ["Ru", 4.03, -5.44, -3.19], ["Ru", 5.37, -6.18, -1.06], ["Ru", 4.02, -5.42, 1.06], ["Ru", 5.36, -6.19, 3.19], ["Ru", 4.02, -5.41, 5.3], ["Ru", 5.36, -6.2, 7.43], ["Ru", 4.02, -5.42, 9.55], ["Ru", 5.37, -6.2, 11.68], ["Ru", 9.39, -14.72, 5.3], ["Ru", 10.74, -15.5, 7.42], ["Ru", -2.7, -12.39, 5.28], ["Ru", 4.05, -3.9, -1.08], ["Ru", 2.69, -3.12, 1.1], ["Ru", 4.02, -3.89, 3.18], ["Ru", 2.71, -3.13, 5.3], ["Ru", 4.02, -3.87, 7.44], ["Ru", 8.06, -12.4, 1.06], ["Ru", 9.4, -13.17, 3.18], ["Ru", 1.34, -0.78, 1.07], ["Ru", 2.68, -1.55, 3.16], ["Ru", 8.07, -10.86, -1.02], ["Ru", 0.0, -17.05, 1.05], ["Ru", 6.72, -8.53, -5.33], ["Ru", 10.74, -12.4, 5.31], ["Ru", 1.34, -13.18, -1.06], ["Ru", 9.4, -10.07, 1.05], ["Ru", 10.74, -10.85, 3.18], ["Ru", 9.4, -10.08, 5.3], ["Ru", 10.74, -10.84, 7.42], ["Ru", 9.39, -10.09, 9.54], ["Ru", 0.0, -10.85, 3.19], ["Ru", 8.06, -7.73, -3.21], ["Ru", 9.41, -8.53, -1.06], ["Ru", 8.06, -7.74, 1.1], ["Ru", 9.4, -8.53, 3.19], ["Ru", 8.05, -7.75, 5.29], ["Ru", 9.4, -8.51, 7.4], ["Ru", 8.04, -7.75, 9.55], ["Ru", -1.34, -8.52, 3.21], ["Ru", 1.35, -14.73, 5.3], ["Ru", 8.06, -6.17, -1.05], ["Ru", 6.71, -5.44, 1.05], ["Ru", 8.05, -6.18, 3.2], ["Ru", 6.71, -5.45, 5.3], ["Ru", 8.05, -6.2, 7.43], ["Ru", 6.71, -5.42, 9.55], ["Ru", 8.06, -6.2, 11.66], ["Ru", 12.08, -14.72, 5.3], ["Ru", 2.69, -15.5, -1.08], ["Ru", 5.37, -3.1, 1.03], ["Ru", 6.73, -3.9, 3.15], ["Ru", 5.34, -3.1, 5.34], ["Ru", 6.73, -3.88, 7.46], ["Ru", 10.74, -12.4, 1.06], ["Ru", 12.08, -13.18, 3.19], ["Ru", -1.34, -10.07, 9.52], ["Ru", 9.41, -10.07, -3.16], ["Ru", 10.74, -10.85, -1.07], ["Ru", 12.1, -10.08, 5.3], ["Ru", 2.69, -10.85, -1.06], ["Ru", 10.74, -7.75, 1.06], ["Ru", 12.08, -8.53, 3.18], ["Ru", 10.73, -7.74, 5.32], ["Ru", 1.36, -8.52, -1.1], ["Ru", 9.4, -5.43, 1.06], ["Ru", 10.74, -6.2, 3.17], ["Ru", 9.4, -5.45, 5.3], ["Ru", 10.73, -6.21, 7.41], ["Ru", 9.38, -5.41, 9.55], ["Ru", 0.0, -6.2, 3.22], ["Ru", 2.68, -12.4, 9.56], ["Ru", 9.4, -3.88, 3.15], ["Ru", 9.38, -3.87, 7.44], ["Ru", 8.06, -3.11, 9.54], ["Ru", -1.35, -3.87, 3.19], ["Ru", 6.68, -0.75, 5.34], ["Ru", 8.06, -1.55, 7.46], ["Ru", 12.08, -10.07, 1.06], ["Ru", 13.42, -10.85, 3.18], ["Ru", 5.38, -17.06, 5.29], ["Ru", 12.07, -8.52, -1.06], ["Ru", 13.43, -7.75, 1.06], ["Ru", 4.03, -8.53, -5.3], ["Ru", 6.71, -14.72, 9.54], ["Ru", 13.42, -6.2, 3.18], ["Ru", 12.08, -5.42, 5.27], ["Ru", 2.71, -6.22, -1.06], ["Ru", 10.75, -3.1, 5.29], ["Ru", 4.04, -10.05, 13.79], ["Ru", 10.72, -1.52, 7.42], ["Ru", 14.76, -10.07, 1.06], ["Ru", 5.38, -10.84, -5.34]]}, "run_times": ["relaxations with the learned potential PET-MAD, and not DFT, 4 runs (192 atoms): 24 to 36 s each on 4 vCPUs (AMD EPYC).", "PBEsol relaxation, in VASP, 4 runs (192 atoms): 1,174 to 2,179 s each on 32 vCPUs (AMD EPYC).", "r²SCAN single point with optical matrix elements, in VASP, 6 runs (192 atoms): 1,785 to 3,545 s each on 32 vCPUs (AMD EPYC, Intel Xeon).", "PBEsol single point with optical matrix elements, in VASP, 6 runs (192 atoms): 1,512 to 2,621 s each on 32 vCPUs (AMD EPYC, Intel Xeon).", "LDA single point with optical matrix elements, in VASP, 6 runs (192 atoms): 1,760 to 3,692 s each on 32 vCPUs (AMD EPYC)."]}